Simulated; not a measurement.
{"formula": "CoScO3", "space_group": "Pnma", "property": "refractive index and optical absorption", "method": {"name": "r²SCAN+U by independent particles, moved to HSE06's gap, without excitons, local fields, phonons or spin–orbit coupling", "program": "dft"}, "notes": ["The onsets share the error of HSE06's gap. In our tests on eight compounds of Cr, Fe, Co or Ni without moments, HSE06's gap was always wider than the measured one, by 0.5 to 2.3 eV, about as much as it lay above plain r²SCAN's.", "Coordinates of k are in the reciprocal axes of the conventional cell.", "The remaining notes are on the crystal's structure and ground state.", "In a compound of low-spin Fe, Co or Ni without moments, the gap in r²SCAN+U can be too wide as well as too narrow."], "caution": "Some of these results are doubtful; see the notes after them.", "values": {"refractive_index_at_long_wavelengths": 2.37, "electronic_permittivity": 5.61, "refractive_index_at_589_nm": 2.48, "refractive_index_at_589_nm_by_polarisation": {"along a": 2.51, "along b": 2.46, "along c": 2.45}, "birefringence_at_long_wavelengths": 0.05, "birefringence_at_589_nm": 0.06, "abbe_number": 17, "onset_of_direct_absorption_at_1_per_μm_eV": 3.57, "onset_above_band_gap_eV": 0.21, "onset_of_direct_absorption_at_10_per_μm_eV": 3.78, "direct_absorption_at_589_nm_per_μm": 0, "efficiency_of_an_ideal_solar_cell_0.5_μm_thick_by_direct_absorption_percent": 1.1}, "structure": {"cell": {"a": 5.27, "b": 7.155, "c": 4.912}, "sites": [["Co", "4a", 0, 0, 0], ["Sc", "4c", 0.0795, 0.25, 0.4725], ["O", "4c", 0.451, 0.25, 0.6292], ["O", "8d", 0.1924, 0.5641, 0.6846]], "relaxed_in": "r²SCAN+U (U = 2.3 eV on Co)", "starting_structure": "a calculated one from the Materials Project"}, "ground_state": {"method": "r²SCAN+U", "program": "dft", "energy_above_hull_meV_per_atom": 46, "magnetic_order": "none"}, "notes_on_the_results": {"notes": ["The shift to HSE06's gap, of 1.30 eV, is probably set by d or f levels. It would then be false for the other transitions, and this spectrum far from the real one.", "Every transition is moved up by 1.30 eV, which makes the least direct gap 3.40 eV, as in HSE06. The band gap in HSE06 is 3.36 eV, and without phonons nothing is absorbed between the two.", "The transition across r²SCAN+U's least direct gap, at the zone-boundary point k = (0.5, 0, 0.5), is forbidden or nearly so: its Kane energy 2|p|²/m is under 0.01 eV. The first transition at that point whose mean Kane energy is 1 eV or more lies 1.54 eV higher.", "Some polarisation reaches 1 per μm at 3.49 eV, and at 3.65 eV all of them do, a spread of 0.16 eV. By axis, it is first reached at 3.65 eV along a, 3.49 eV along b and 3.65 eV along c.", "Up to 10 eV, the mean ε₂, smoothed by 0.1 eV, has peaks of 4.8 at 4.2 eV, 5.7 at 5.4 eV, 6.6 at 7.7 eV and 6.9 at 8.8 eV.", "If this gap lies between the filled and the empty d levels of Co, HSE06 may overstate it, since in pyrite it sets such levels over 1 eV farther apart than GW does (Zhang and Jiang, 2021, Front. Chem. 9, 747972). The onsets would then be too high, and the index too low."], "on_the_method": {"known_error": "In our test on pyrite, in which so large a shift was set by d levels, this method put the edge of absorption over 1 eV too high."}}, "run_times": {"this_property": ["HSE06 single point with band energies (20 atoms, 64 k-points, bands at 3 k-points): 21 s on 16 vCPUs (AMD EPYC).", "r²SCAN+U single point with independent-particle optics (20 atoms, 200 k-points, 100-point k-mesh for the optics, 179 bands, k·p interpolation between the k-points): 3.7 min on 4 vCPUs (Intel Xeon).", "r²SCAN+U single point with independent-particle optics (20 atoms, 200 k-points, 1 k-point for the optics, 67 empty bands): 70 s on 4 vCPUs (Intel Xeon).", "Together these used 25 vCPU-minutes."]}}